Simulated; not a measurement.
{"formula": "Sc5Cu3", "space_group": "P4/mmm", "property": "magnetic ground state among collinear orders", "method": {"name": "r²SCAN", "program": "dft", "known_error": "On metals with no moment on V to Ni or in an f shell in our tests, it told rightly whether a magnet has a net moment or is an antiferromagnet in 4 of 7, gave moments to 7 of 18 that have no magnetic order, and made weak magnets' moments several times too large. Its competing phases and elements may have used any of our builds. Put on one zero, their energies agreed within 0.13 meV per atom in nine of ten, but about one magnetic run in fifty ended in another state."}, "notes": ["The moments are spins alone, and a site's is that within a sphere whose radius is about 0.4 of its atom's shortest bond.", "A label such as Sc1 counts that element's sites, in the structure's order.", "r²SCAN can give a metal moments that are too large, or that the real one lacks, and can choose the wrong order."], "caution": "Some of these results are doubtful; see the notes after them.", "structure": {"cell": {"a": 3.231, "c": 14.661}, "sites": [["Sc", "1a", 0, 0, 0], ["Sc", "2g", 0, 0, 0.22], ["Sc", "2h", 0.5, 0.5, 0.3904], ["Cu", "1b", 0, 0, 0.5], ["Cu", "2h", 0.5, 0.5, 0.1111]], "relaxed_in": "r²SCAN", "starting_structure": "a calculated one from the Alexandria database"}, "values": {"magnetic_order": "antiferromagnetic", "kind_of_order_is_decided_in_this_method": false, "net_moment_μB_per_formula_unit": 0.0, "site_moments_μB": {"Sc1": [0.05, -0.05], "Sc2": [0.14, -0.14], "Sc3": [0.16, -0.16]}, "list_of_orders": [{"order": "spins opposed in none of the Sc3–Sc3 pairs at 3.22 Å, none of the Sc2–Sc2 pairs at 3.25 Å, none of the Sc3–Sc3 pairs at 3.25 Å and all of the Sc2–Sc2 pairs at 6.45 Å (0.3 μB on Sc)", "energy_meV_per_magnetic_atom": -1.4}, {"order": "parallel spins (0.3 μB on Sc)", "energy_meV_per_magnetic_atom": 0}, {"order": "spins opposed in all of the Sc3–Sc3 pairs at 3.22 Å, none of the Sc2–Sc2 pairs at 3.25 Å, none of the Sc3–Sc3 pairs at 3.25 Å and all of the Sc2–Sc2 pairs at 6.45 Å (0.3 μB on Sc)", "energy_meV_per_magnetic_atom": 2.2}, {"order": "the ground state's order (spins opposed in all of the Sc3–Sc3 pairs at 3.22 Å, half of the Sc2–Sc2 pairs at 3.25 Å, half of the Sc3–Sc3 pairs at 3.25 Å and none of the Sc2–Sc2 pairs at 6.45 Å)", "energy_meV_per_magnetic_atom": 5.1}]}, "ground_state": {"method": "r²SCAN", "program": "dft", "energy_above_hull_meV_per_atom": 48}, "notes_on_the_results": {"notes": ["By their coarse meshes of k-points, the list's energies can be several meV off.", "The magnetic order is undecided, since the lowest states are too close to rank with confidence. One of them has a net moment of 2.2 μB per formula unit, and the values are for another. Spins are opposed in all of the Sc3–Sc3 pairs at 3.21 Å and in half of the Sc2–Sc2 pairs at 3.23 Å.", "This is the lowest state found from 19 collinear starts. The list's distances and energies, per magnetic atom, are from rougher runs with fewer k-points, on the structure relaxed from parallel spins. With the two compared states relaxed and with the full k-points, this state lies 1.4 meV per magnetic atom below parallel spins. The order that is lowest in the list ends 0.5 meV per magnetic atom above this one. The list leaves out further states, from +3.2 up. The atoms that count as magnetic here are 4/5 of the Sc."]}}